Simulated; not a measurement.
{"formula": "Li3AgAt4", "space_group": "I-42m", "property": "electric field gradients and quadrupole couplings", "method": {"name": "r²SCAN+rVV10", "program": "dft", "known_error": "In our tests on 74 crystals, 83 quadrupole couplings of various elements lay typically 10% from the measured ones, and within 25% four times in five, though small ones can be far off."}, "notes": ["The gradients are for atoms at rest. Vzz is the tensor's principal value of largest size. A coupling is the size of eQVzz/h, for the isotope's tabulated quadrupole moment Q (Stone, IAEA, INDC(NDS)-0833, 2021). A site's number counts its element's sites in the structure's order.", "Spin–orbit coupling is left out, which can move the gradients at and beside At. In our tests it moved some heavy elements' by next to nothing, and Bi's in Bi₂Se₃ by over half.", "We haven't compared a gradient at At with measurement, so the known error doesn't cover it.", "The remaining notes are on the crystal's structure and ground state.", "Nearly all the compounds of At from which the hull is built are copies of like elements' compounds, so a missing competing phase is likelier than usual.", "Spin–orbit coupling, left out unless a result names it, is strong in At. In our r²SCAN tests it raised four astatides' formation energies by 0.2 eV per At atom, lowered KAtF₄'s by as much, and narrowed the astatides' gaps by up to 0.9 eV.", "The gap in r²SCAN+rVV10 is typically 20 to 30% too narrow, by our tests.", "With spin–orbit coupling a gap in r²SCAN+rVV10 is usually too narrow, so it needn't be nearer the real one than the gap without."], "structure": {"cell": {"a": 6.592, "c": 13.171}, "sites": [["Li", "2a", 0, 0, 0], ["Li", "4d", 0, 0.5, 0.25], ["Ag", "2b", 0, 0, 0.5], ["At", "8i", 0.2444, 0.2444, 0.1275]], "relaxed_in": "r²SCAN+rVV10", "starting_structure": "a guess, made by putting other elements into another crystal's structure, with its cell estimated from like compounds, by learned potentials and a fit to DFT's volumes"}, "values": {"sites": {"Li1": {"Vzz_1e21_V_per_m2": -0.007, "asymmetry": 0.0, "Vzz_axis": "along c", "isotope": "7Li", "quadrupole_coupling_size_MHz": 0.0063, "highest_NQR_line_MHz": 0.0032}, "Li2": {"Vzz_1e21_V_per_m2": 0.0}, "Ag": {"Vzz_1e21_V_per_m2": 0.028, "asymmetry": 0.0}, "At": {"Vzz_1e21_V_per_m2": 24.0, "asymmetry": 0.01}}}, "ground_state": {"method": "r²SCAN+rVV10", "program": "dft", "energy_above_hull_meV_per_atom": 26, "magnetic_order": "none"}, "notes_on_the_results": {"notes": ["At Li2, Vzz is under 0.005 in size, and is counted as zero."]}, "run_times": {"this_property": ["r²SCAN+rVV10 single point with electric field gradients (8 atoms, 147 k-points): 21 s on 4 vCPUs (Intel Xeon)."]}}